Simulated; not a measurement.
{"material": "amorphous SiO₂/largely crystalline HfO₂ with an oxide layer of 75% Ga and 25% Ba", "family": "dipole layers between amorphous silica and largely crystalline hafnia", "design": {"dopant": "Ga", "codopant": "Ba", "share": 25}, "added_cations_1e14_per_cm2": {"Ba": 1.81, "Ga": 5.44}, "method": "Learned potentials made this structure. NEP89 quenched the two films, and PET-MAD relaxed them, and then, with every mass set to 25 u, melted the middle of the stack at 5000 K, held it at 3200 K for 4.5 ps, cooled it to 1400 K in 9 ps and then to 100 K, and relaxed it. r²SCAN at 500 eV (PAW, Γ point, dipole correction) then relaxed it for up to 12 steps, towards 0.12 eV/Å. Atoms tagged 0 stayed where the potentials put them, and those tagged 2 moved as one body. The undoped stacks' and crystalline oxides' values were calculated beforehand in the DFT code, with the same PAW files. A threshold shift is the vacuum step of a blank, which is the same stack with a layer of HfO₂, less this stack's.", "check_against_measurements": "This method missed its check: for six elements, differences between mean shifts were 0.32 V off, where 0.25 was allowed and predicting no change gives 0.44. That supports a large change's direction, and not its size. The other quantities are unchecked. No measured shift was compared for Ba. No measured shift was compared for Ga.", "limits": "There is no silicon channel, gate metal or fixed charge, and the layer was put at the interface by hand. The potentials have no explicit long-range electrostatics. PET-MAD's energies favour large dipoles more than r²SCAN's do, so it probably exaggerates differences between layers. The slab's free faces can set its gap. The melt's height is fixed by an assumed volume for each oxide, which the added thickness mostly repeats.", "note": "This is one small glass. Its step scatters from glass to glass by 0.6 to 1.2 V, depending on the layer, so only the mean of many is a prediction. A state's shares are as the DFT code divides it among the atoms, and another division would give other shares.", "zero_of_the_shifts": "The blank only adds HfO₂ to HfO₂, which should shift nothing, yet its vacuum step lies 0.26 ± 0.05 V from that of the stack with no layer, for an unknown cause. So the zero of these shifts is unsure by about that much, and those from the blank were mostly more negative than the measured ones.", "threshold_shift_of_all_cells_V": {"mean": -0.39, "standard_error": 0.079, "cells": 128, "mean_from_the_stack_with_no_layer": -0.126}, "r2SCAN": {"vacuum_step_hafnia_less_silica_eV": -1.74, "slab_gap_eV": 4.31, "highest_filled_state_shares": {"O": 0.94, "Si": 0.0, "Hf": 0.04, "Ga": 0.0, "Ba": 0.02}, "lowest_empty_state_shares": {"O": 0.6, "Si": 0.02, "Hf": 0.16, "Ga": 0.22, "Ba": 0.01}, "threshold_shift_V": 0.944, "largest_force_left_eV_per_angstrom": 0.092, "dopants": {"Ba": {"effective_coordination_number": 5.46, "oxygen_bond_angstrom": 2.793, "share_of_its_oxygens_on_Si": 0.54, "share_of_its_oxygens_on_Hf": 0.62}, "Ga": {"effective_coordination_number": 4.11, "oxygen_bond_angstrom": 1.853, "share_of_its_oxygens_on_Si": 0.29, "share_of_its_oxygens_on_Hf": 0.67}}, "Si_O_Si_bridges": 43, "oxygens_on_one_Si": 10, "O_O_bonds": 0}, "structure_from_the_learned_potentials": {"cell_angstrom": [10.5, 10.5, 29.0], "elements": "O Si O O Si O O O Si O O O Si Si O O Si O O Si Si Si O O O O O O O Si Si O O Si O Si Si O Si O O O O O O O Si O O Si O Si O Si O Si O O O Si O O O Si O O Si Si O O O O O O Hf O O Hf O Hf O Hf O O Hf O O O O O O Hf O O Hf Hf O O Hf O Hf O O O O O O Hf Hf Hf O Hf O Hf Hf O Hf O O O O Hf O O O Hf Hf O O Hf O O O Hf O O Hf O O O Hf O O O O Ga O Ga O O Ga O Ba O Ga Ga O O Ba O Ga O O", "tags": "1110100111100111100000000110110111001101000010001111101001101001000010112221222212112121221121211111221121111122211211221122122112221211122212211111111111111111111", "positions_angstrom": [[0.517, 8.729, 12.71], [9.756, 9.561, 12.102], [5.996, 6.199, 9.181], [5.727, 4.44, 7.405], [2.926, 8.082, 11.025], [9.86, 3.636, 6.006], [4.069, 10.345, 7.744], [6.353, 9.842, 11.394], [0.636, 1.71, 11.994], [6.755, 3.757, 9.683], [2.624, 7.194, 12.353], [3.89, 1.062, 5.402], [5.192, 7.603, 6.19], [6.044, 0.871, 11.029], [7.682, 7.83, 10.531], [3.257, 5.71, 9.167], [1.677, 6.126, 9.332], [2.062, 2.992, 5.754], [9.553, 6.292, 6.163], [6.739, 4.906, 8.563], [4.602, 10.347, 6.199], [10.162, 10.208, 6.631], [0.714, 2.523, 7.942], [4.682, 3.587, 5.317], [3.867, 2.398, 7.66], [5.673, 0.452, 14.803], [2.152, 1.297, 12.43], [0.279, 1.008, 5.834], [8.891, 2.258, 9.27], [8.553, 8.676, 9.464], [3.622, 2.554, 6.04], [7.592, 5.392, 14.883], [4.706, 1.208, 11.901], [5.18, 1.818, 15.522], [6.201, 0.14, 6.366], [4.479, 6.776, 9.033], [1.143, 7.235, 13.055], [0.558, 1.54, 10.396], [4.22, 1.172, 8.686], [3.102, 1.16, 9.86], [7.399, 4.626, 5.429], [4.439, 8.884, 5.492], [8.222, 4.952, 7.876], [5.248, 6.187, 5.395], [5.647, 1.112, 9.457], [1.017, 6.368, 7.871], [5.783, 4.693, 5.813], [9.318, 7.638, 8.499], [0.1, 6.102, 12.687], [7.102, 8.494, 11.902], [3.006, 9.613, 11.497], [3.256, 0.698, 11.405], [10.094, 0.593, 12.636], [8.778, 4.847, 6.33], [4.905, 3.19, 14.676], [7.301, 9.563, 6.869], [8.658, 9.953, 6.09], [8.739, 4.068, 11.31], [1.718, 7.643, 10.018], [10.303, 7.266, 7.255], [7.3, 1.838, 11.367], [10.142, 0.188, 8.185], [4.367, 7.405, 7.56], [7.983, 3.003, 10.408], [7.586, 9.566, 8.472], [0.325, 8.695, 6.601], [10.347, 1.604, 8.953], [0.586, 2.57, 6.326], [6.264, 7.456, 12.761], [6.732, 8.081, 6.467], [9.559, 9.524, 10.481], [4.325, 7.818, 10.26], [8.736, 9.454, 21.668], [5.237, 6.731, 21.867], [1.738, 8.205, 23.253], [6.964, 0.158, 20.039], [3.479, 1.809, 23.677], [10.484, 0.369, 22.147], [5.23, 4.202, 21.671], [10.484, 5.618, 22.154], [10.221, 4.577, 15.433], [5.239, 8.204, 23.258], [3.391, 4.945, 19.96], [10.359, 2.904, 19.785], [6.985, 0.367, 22.154], [3.746, 8.026, 19.34], [6.983, 1.807, 23.682], [10.051, 6.985, 16.673], [10.487, 9.5, 23.62], [1.735, 6.73, 21.865], [6.439, 2.187, 16.507], [8.726, 4.082, 19.483], [1.733, 1.481, 21.861], [3.758, 1.38, 16.23], [8.731, 2.954, 23.258], [1.889, 9.006, 19.426], [3.566, 0.01, 19.951], [8.752, 2.704, 17.893], [7.022, 1.554, 18.341], [1.948, 2.398, 18.491], [1.731, 2.953, 23.254], [6.99, 9.5, 23.63], [5.313, 5.476, 18.005], [7.271, 8.099, 19.603], [3.486, 7.061, 23.677], [4.837, 2.456, 18.743], [5.49, 10.489, 17.902], [5.26, 4.194, 19.579], [10.425, 1.428, 18.166], [3.878, 7.017, 17.373], [10.483, 1.806, 23.678], [3.485, 5.618, 22.152], [8.736, 6.731, 21.866], [3.441, 1.138, 18.196], [1.522, 4.065, 19.546], [8.734, 1.484, 21.865], [1.134, 5.784, 15.995], [1.886, 7.354, 17.875], [3.489, 9.503, 23.629], [10.488, 7.058, 23.681], [0.019, 0.145, 19.974], [8.824, 9.432, 19.617], [5.242, 9.452, 21.672], [5.235, 1.48, 21.868], [6.945, 5.431, 20.07], [8.738, 8.204, 23.255], [6.984, 5.616, 22.155], [10.39, 5.488, 20.044], [8.634, 0.172, 18.063], [3.484, 0.367, 22.151], [6.974, 4.249, 23.632], [1.741, 9.452, 21.668], [5.739, 7.95, 17.754], [5.231, 2.955, 23.257], [8.328, 5.555, 17.952], [10.421, 8.178, 19.402], [5.438, 9.191, 19.524], [8.725, 4.204, 21.674], [6.988, 7.057, 23.683], [1.731, 4.202, 21.671], [5.652, 9.378, 16.094], [10.476, 4.249, 23.628], [3.48, 4.252, 23.629], [0.869, 4.942, 17.885], [7.049, 2.969, 19.758], [8.83, 5.673, 16.122], [3.819, 8.649, 16.159], [6.853, 6.574, 18.53], [0.336, 3.13, 12.637], [3.072, 5.237, 16.373], [4.578, 4.738, 15.45], [7.106, 8.355, 15.406], [8.876, 2.505, 14.74], [1.462, 7.241, 14.64], [10.417, 4.656, 11.627], [6.629, 6.876, 14.442], [8.395, 9.038, 12.779], [5.038, 6.428, 15.311], [1.692, 10.037, 15.196], [1.813, 10.286, 17.944], [0.102, 6.614, 18.462], [0.909, 5.007, 10.158], [0.12, 1.28, 16.244]]}, "structure_after_r2SCAN": {"cell_angstrom": [10.5, 10.5, 29.0], "elements": "O Si O O Si O O O Si O O O Si Si O O Si O O Si Si Si O O O O O O O Si Si O O Si O Si Si O Si O O O O O O O Si O O Si O Si O Si O Si O O O Si O O O Si O O Si Si O O O O O O Hf O O Hf O Hf O Hf O O Hf O O O O O O Hf O O Hf Hf O O Hf O Hf O O O O O O Hf Hf Hf O Hf O Hf Hf O Hf O O O O Hf O O O Hf Hf O O Hf O O O Hf O O Hf O O O Hf O O O O Ga O Ga O O Ga O Ba O Ga Ga O O Ba O Ga O O", "tags": "1110100111100111100000000110110111001101000010001111101001101001000010112221222212112121221121211111221121111122211211221122122112221211122212211111111111111111111", "positions_angstrom": [[0.469, 8.737, 12.626], [9.707, 9.582, 12.067], [5.996, 6.198, 9.177], [5.727, 4.44, 7.405], [2.933, 8.084, 11.035], [9.86, 3.636, 6.006], [4.069, 10.345, 7.744], [6.351, 9.88, 11.302], [0.629, 1.711, 11.989], [6.774, 3.781, 9.702], [2.611, 7.221, 12.377], [3.89, 1.062, 5.402], [5.192, 7.603, 6.19], [6.033, 0.915, 11.005], [7.671, 7.819, 10.524], [3.255, 5.713, 9.171], [1.68, 6.138, 9.331], [2.062, 2.992, 5.754], [9.553, 6.292, 6.163], [6.739, 4.906, 8.563], [4.602, 10.347, 6.199], [10.162, 10.208, 6.631], [0.714, 2.523, 7.942], [4.682, 3.587, 5.317], [3.867, 2.398, 7.66], [5.269, 0.667, 14.735], [2.139, 1.289, 12.43], [0.279, 1.008, 5.834], [8.894, 2.262, 9.287], [8.536, 8.669, 9.452], [3.622, 2.554, 6.04], [7.254, 5.585, 14.884], [4.7, 1.226, 11.891], [4.822, 2.05, 15.45], [6.201, 0.14, 6.366], [4.479, 6.776, 9.033], [1.125, 7.289, 13.057], [0.565, 1.548, 10.394], [4.22, 1.172, 8.686], [3.102, 1.146, 9.856], [7.399, 4.626, 5.429], [4.439, 8.884, 5.492], [8.222, 4.952, 7.876], [5.248, 6.187, 5.395], [5.652, 1.175, 9.438], [1.017, 6.368, 7.871], [5.783, 4.693, 5.813], [9.318, 7.638, 8.499], [0.148, 6.072, 12.75], [7.052, 8.529, 11.853], [3.009, 9.617, 11.495], [3.252, 0.698, 11.405], [10.065, 0.605, 12.618], [8.778, 4.847, 6.33], [4.568, 3.427, 14.607], [7.301, 9.563, 6.869], [8.658, 9.953, 6.09], [8.755, 4.057, 11.356], [1.727, 7.649, 10.022], [10.303, 7.266, 7.255], [7.287, 1.871, 11.383], [10.142, 0.188, 8.185], [4.367, 7.405, 7.56], [7.993, 3.017, 10.42], [7.586, 9.566, 8.472], [0.325, 8.695, 6.601], [10.347, 1.604, 8.953], [0.586, 2.57, 6.326], [6.13, 7.558, 12.699], [6.732, 8.081, 6.467], [9.518, 9.553, 10.455], [4.327, 7.814, 10.265], [8.39, 9.689, 21.614], [4.891, 6.966, 21.813], [1.392, 8.441, 23.199], [6.628, 0.409, 19.98], [3.133, 2.045, 23.623], [10.138, 0.604, 22.093], [4.884, 4.437, 21.616], [10.138, 5.853, 22.1], [9.882, 4.776, 15.375], [4.893, 8.44, 23.203], [3.049, 5.19, 19.911], [10.015, 3.16, 19.734], [6.639, 0.602, 22.1], [3.419, 8.279, 19.264], [6.637, 2.042, 23.628], [9.759, 7.193, 16.588], [10.141, 9.736, 23.566], [1.389, 6.966, 21.811], [6.096, 2.386, 16.432], [8.386, 4.33, 19.427], [1.387, 1.717, 21.807], [3.402, 1.654, 16.182], [8.385, 3.189, 23.204], [1.565, 9.242, 19.366], [3.223, 0.249, 19.9], [8.405, 2.958, 17.842], [6.678, 1.804, 18.278], [1.619, 2.626, 18.482], [1.385, 3.188, 23.2], [6.644, 9.736, 23.576], [4.99, 5.714, 17.954], [6.942, 8.347, 19.558], [3.14, 7.296, 23.623], [4.493, 2.695, 18.697], [5.141, 10.724, 17.85], [4.912, 4.433, 19.522], [10.077, 1.692, 18.11], [3.554, 7.25, 17.299], [10.137, 2.041, 23.624], [3.139, 5.853, 22.098], [8.39, 6.967, 21.812], [3.102, 1.376, 18.138], [1.192, 4.3, 19.498], [8.388, 1.719, 21.81], [0.82, 5.941, 15.947], [1.564, 7.563, 17.83], [3.143, 9.738, 23.574], [10.142, 7.294, 23.627], [-0.338, 0.397, 19.922], [8.492, 9.683, 19.558], [4.896, 9.687, 21.618], [4.889, 1.715, 21.814], [6.598, 5.681, 20.02], [8.392, 8.44, 23.2], [6.638, 5.852, 22.101], [10.061, 5.747, 19.988], [8.29, 0.413, 17.993], [3.138, 0.603, 22.097], [6.628, 4.484, 23.577], [1.395, 9.688, 21.613], [5.422, 8.185, 17.701], [4.885, 3.19, 23.202], [8.008, 5.812, 17.913], [10.084, 8.434, 19.312], [5.106, 9.435, 19.471], [8.379, 4.439, 21.619], [6.642, 7.292, 23.628], [1.385, 4.437, 21.617], [5.33, 9.617, 16.042], [10.13, 4.484, 23.573], [3.134, 4.488, 23.574], [0.529, 5.155, 17.837], [6.703, 3.228, 19.689], [8.516, 5.882, 16.09], [3.497, 8.911, 16.127], [6.519, 6.817, 18.484], [0.342, 3.129, 12.648], [2.764, 5.427, 16.355], [4.263, 4.974, 15.396], [6.795, 8.595, 15.357], [8.621, 2.734, 14.576], [1.352, 7.399, 14.653], [10.442, 4.663, 11.638], [6.329, 7.088, 14.432], [8.342, 9.064, 12.749], [4.712, 6.675, 15.277], [1.356, 10.216, 15.19], [1.488, 10.511, 17.887], [-0.212, 6.858, 18.395], [0.898, 5.03, 10.162], [-0.186, 1.564, 16.2]]}, "run_times": ["melt and quench of 2 cells with the learned potential PET-MAD, 64 runs (163 atoms): 2,168 to 7,586 s each on 4 vCPUs (AMD EPYC, Intel Xeon).", "r²SCAN relaxation, 128 runs (163 atoms): 116 to 710 s each on 16 vCPUs (AMD EPYC, Intel Xeon).", "HSE06 single point, 4 runs (163 atoms): 454 to 679 s each on 16 vCPUs (AMD EPYC)."]}